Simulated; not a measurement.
{"formula": "Mn3(PO4)2", "space_group": "P2_1/c", "property": "magnetic ordering temperature, exchange couplings and magnons", "method": {"name": "r²SCAN+U (U = 1.7 eV on Mn) fit to collinear orders' energies, with a classical Monte Carlo", "program": "The DFT code and UppASD 6.0.2", "known_error": "On oxides and fluorides with a U it was mostly too low, and came within a quarter of the measured ordering temperature for 7 of 9 in our first test but only 1 of 11 in a second, where it gave 0.1 to 2 times the measured one, and it was far too high for a ferromagnetic iodide."}, "notes": ["These values belong to the calculated collinear order, which may well not be the real one, and another order would have others.", "The couplings are from the energies of collinear orders, with the relaxed crystal held. 23 runs were made, in cells of up to 52 atoms. The k-meshes have 16 to 36 points.", "The model leaves out anisotropy, which can hold a collinear order against a small gain.", "The Curie–Weiss temperature is much rougher than an ordering temperature, and can have the wrong sign where couplings compete.", "A coupling's neighbours are the number of such pairs that an atom of its first site has, on average.", "With the same couplings, quantum spins S would have mean-field and Curie–Weiss temperatures (S + 1)/S times as large as these classical ones.", "With a U the couplings and magnons may still be too strong. Classical spins order too low, which can hide that in the temperature.", "An element's sites are numbered as they come in the structure.", "The remaining notes are on the crystal's structure and ground state.", "In our tests on oxides of divalent Mn or Ni, the gap in r²SCAN with a U was mostly too narrow, by up to 1.8 eV.", "r²SCAN+U can choose the wrong magnetic order, or give one to a crystal that really has none."], "caution": "Some of these results are doubtful; see the notes after them.", "structure": {"cell": {"a": 5.26, "b": 6.69, "c": 9.985, "beta": 116.44}, "sites": [["Mn", "2a", 0, 0, 0], ["Mn", "4e", 0.2846, 0.1568, 0.3729], ["P", "4e", 0.3432, 0.6664, 0.3066], ["O", "4e", 0.1313, 0.7088, 0.1432], ["O", "4e", 0.236, 0.0148, 0.8624], ["O", "4e", 0.3582, 0.1279, 0.1829], ["O", "4e", 0.3678, 0.6563, 0.9108]], "relaxed_in": "r²SCAN+U (U = 1.7 eV on Mn)", "starting_structure": "a measured one from the Crystallography Open Database"}, "values": {"curie_temperature_K": null, "mean_field_temperature_K": null, "curie_weiss_temperature_K": -45, "model_keeps_the_order": false, "magnon_bandwidth_meV": null, "mean_spins_with_what_they_induce_μB": {"Mn1": 5.0, "Mn2": 5.0}, "chief_couplings": [{"pair": "Mn1–Mn2", "distance_Å": 3.29, "neighbours": 2, "spins": "opposed", "J_meV": -3.5}, {"pair": "Mn1–Mn2", "distance_Å": 3.5, "neighbours": 2, "spins": "opposed", "J_meV": -2.85}, {"pair": "Mn1–Mn2", "distance_Å": 5.79, "neighbours": 2, "spins": "opposed", "J_meV": -0.6}, {"pair": "Mn2–Mn2", "distance_Å": 3.29, "neighbours": 1, "spins": "parallel", "J_meV": 1.13}, {"pair": "Mn2–Mn2", "distance_Å": 4.43, "neighbours": 2, "spins": "parallel", "J_meV": -0.55}, {"pair": "Mn2–Mn2", "distance_Å": 5.15, "neighbours": 2, "spins": "parallel", "J_meV": -0.21}, {"pair": "Mn2–Mn2", "distance_Å": 5.23, "neighbours": 2, "spins": "parallel", "J_meV": -0.37}, {"pair": "Mn2–Mn2", "distance_Å": 5.26, "neighbours": 2, "spins": "parallel", "J_meV": -0.85}, {"pair": "Mn2–Mn2", "distance_Å": 5.55, "neighbours": 2, "spins": "parallel", "J_meV": -0.18}, {"pair": "Mn1–Mn1", "distance_Å": 6.01, "neighbours": 4, "spins": "parallel", "J_meV": -0.26}]}, "ground_state": {"method": "r²SCAN+U", "program": "dft", "energy_above_hull_meV_per_atom": 0, "magnetic_order": "ferrimagnetic", "kind_of_order_is_decided_in_this_method": false}, "notes_on_the_results": {"notes": ["They are fitted to E = −Σ J e·e over pairs of unit vectors, so a positive J favours parallel spins. There are 16 couplings, out to 6.0 Å, which take in those of longer bonds. Of the couplings, 6 are too small to tell from none, and taken as none. The fit misses the energies by 0.18 meV per spin, where those energies span 9.8 meV per spin. So large a misfit could hide weak couplings that matter, so the results are rough.", "All of one atom's couplings add up to: Mn1 +12.8, Mn2 +3.75 meV. In such a sum each counts as positive where it favours this order. In the model, parallel spins lie 9.3 meV per spin above this order, with the structure held.", "Cooled in UppASD, the model ends in a spiral or canted state, 0.83 meV per spin below this order. That gain is 19.6% of the cooled state's energy. In that state the Mn1–Mn2 pairs at 3.29 Å that are opposed in this order have a mean cosine of −0.71, and the Mn2–Mn2 pairs at 5.26 Å that are parallel in this order have a mean cosine of −1.00.", "In a classical Monte Carlo (UppASD) the cooled state orders at 12 K, against 33 K in mean field. Since that state isn't the collinear order that was calculated, neither of its temperatures is given as a value. In a ferrimagnet the Curie–Weiss temperature describes only the susceptibility far above the transition, and says little about the transition itself.", "The remaining notes are on the crystal's structure and ground state.", "The magnetic order is undecided, since the lowest states are too close to rank with confidence.", "The gap depends on the order: in r²SCAN+U and on the same k-points, another state, with opposed spins and no net moment, has a gap that is 0.24 eV wider."]}, "run_times": {"this_property": ["r²SCAN+U single point, 23 runs (spin-polarised): from 13 s (26 atoms, 36 k-points) to 55 s (52 atoms, 16 k-points) on 16 vCPUs (AMD EPYC), summing to 13 min.", "UppASD, classical Heisenberg Monte Carlo temperature scan with the model's ground state (6 spins and 38 couplings per cell, supercells of some thousands of spins): 27 s on 16 vCPUs (Intel Xeon).", "Together these used 3.5 vCPU-hours."]}}